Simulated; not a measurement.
{"material": "amorphous As₂₇Te₄₉Se₂₄", "family": "infrared chalcogenide glasses", "design": {"base": "Te", "second": "Se", "second_percent": 24, "third": "As", "third_percent": 27, "fourth": null, "fourth_percent": 0}, "nominal_atomic_percent": {"As": 27.0, "Se": 24.0, "Te": 49.0}, "method": "A learned potential (a NEP) cooled 6 melts of about 100 atoms (starting temperature 1200 K) at 0.7 K/ps, under 0.3 GPa, and another, PET-MAD, annealed them. r²SCAN+rVV10 then relaxed each glass's atoms and volume at 0 K. The melts were cooled under a load, which was chosen to bring six trial glasses near their measured densities. So fast a quench leaves more disorder than a real glass has, and the composition may really crystallise or unmix. VASP then calculated the cells in r²SCAN+rVV10 at one k-point, without spin. A cell counts as relaxed if no force is over 0.15 eV/Å. A learned potential proposes how the ions follow a strain or a field, and directions in which it slides are pinned. That can leave one cell's modulus a fifth too high. The moduli are Voigt's averages, an upper bound. Neighbours are counted within 0.4 Å of the sum of their covalent radii but not across four-membered rings, and their means are over the atoms. The mean bond length averages each kind of bond's median. The formation energy is from the elements' crystals and molecules, whose runs had their own cutoff and k-meshes, with no correction. The electrons' responses are plain r²SCAN's. The spectrum is of independent electrons on a finer mesh, with the empty bands raised by HSE06's shift. Tauc's line is fitted where α is 100,000 to 400,000 per cm. The index is at 1550 nm, from that spectrum alone. The index leaves out the defects' absorption, below the Tauc gap or under 0.25 eV in r²SCAN. A nearly gapless cell's index can be a fifth from the others'.", "check_against_measurements": {"summary": "Against measurements on chalcogenide films and glasses, this method's mean error, and its root-mean-square error in a change, were: density 3% low and 4% (32 cases, and 1 with no value); Young's modulus 14% low and 20% (32 cases); index 7% high and 11% (18 cases); dielectric constant κ 4% high and 24% (8 cases, and 2 with no value); Tauc gap 22% low and 29% (27 cases). Over amorphous materials of all sorts, they were 1% high and 2% for 50 bond lengths, and 1% high and 13% for 53 coordination numbers. Between like materials the Tauc gap did no better than predicting no change. There were too few cases to judge dielectric constant κ. No formation energy or thermal conductivity was compared.", "properties": {"density": {"bar": "met", "least_change_taken_as_resolved": "10%"}, "Young's modulus": {"bar": "missed, with an error in a change of 20%, against a bar of 13% and 44% for predicting no change", "least_change_taken_as_resolved": "22%"}, "refractive index": {"bar": "missed, with an error in a change of 11%, against a bar of 3.5% and 22% for predicting no change", "least_change_taken_as_resolved": "13%"}, "mean bond length": {"bar": "missed, with an error in a change of 2.7% among films, against a bar of 2% and 22% for predicting no change", "least_change_taken_as_resolved": "4%"}, "mean coordination number": {"bar": "missed, with an error in a change of 13% (15% among films), against a bar of 10% and 69% for predicting no change", "least_change_taken_as_resolved": "17%"}}, "failed": {"Tauc gap, between like materials": "an error in a change of 29%, against a bar of 9% and 24% for predicting no change"}}, "remarks": ["Tauc's line is fitted to the cells' mean r²SCAN spectrum of independent electrons, raised by that much, where α is 100,000 to 400,000 cm⁻¹."], "density_g_per_cm3": {"mean": 5.174, "standard_error": 0.032, "cells": 6}, "youngs_modulus_gpa": {"mean": 17.179, "standard_error": 0.921, "cells": 5}, "refractive_index": {"mean": 4.25, "standard_error": 0.209, "cells": 4}, "tauc_gap_ev": {"mean": 0.781, "standard_error": 0.063, "cells": 4}, "mean_coordination": {"mean": 2.36, "standard_error": 0.026, "cells": 6}, "mean_bond_length_angstrom": {"mean": 2.619, "standard_error": 0.005, "cells": 6}, "formation_energy_ev_per_atom": {"mean": 0.07, "standard_error": 0.003, "cells": 6}, "reuss_lower_bound_on_youngs_modulus_gpa": 15.522, "neighbours": {"As": {"As": {"number": 0.432, "median_distance_angstrom": 2.515}, "Se": {"number": 1.451, "median_distance_angstrom": 2.427}, "Te": {"number": 1.13, "median_distance_angstrom": 2.667}}, "Se": {"As": {"number": 1.632, "median_distance_angstrom": 2.427}, "Te": {"number": 0.361, "median_distance_angstrom": 2.613}}, "Te": {"As": {"number": 0.622, "median_distance_angstrom": 2.667}, "Se": {"number": 0.177, "median_distance_angstrom": 2.613}, "Te": {"number": 1.381, "median_distance_angstrom": 2.817}}}, "spectrum": {"note": "Near and below the gap it includes the defect states that so fast a quench leaves.", "photon_energy_ev": [0.3, 0.8, 1.3, 1.8, 2.3, 2.8, 3.3, 3.8], "epsilon_2": [0.0, 4.448, 5.991, 11.573, 14.774, 15.394, 13.924, 11.616]}, "notes_on_the_results": {"remarks": ["Cell 1 gave no response to a field. Its gap in r²SCAN is under 0.25 eV, which is too narrow for a finite field.", "Cell 2 gave no response to a field. Its gap in r²SCAN is under 0.25 eV, which is too narrow for a finite field.", "Cell 3 gave no response to a field. Its Born charges missed their sum rule by over 0.1 e an atom, as a stalled run's can, and it is left out.", "Cell 3 gave no elastic constants. They came out unstable, which this method's noise can cause.", "Cell 4 gave no response to a field. Its Born charges missed their sum rule by over 0.1 e an atom, as a stalled run's can, and it is left out.", "HSE06's highest filled and lowest empty levels at Γ, which may be a defect's, lie 0.24, 0.34, 0.52, 1.00 eV apart in the cells. It puts the six levels on each side of the gap 0.32 eV further apart, on average, than r²SCAN does.", "The cells' own indices are 4.156, 3.929, 4.829, 4.074, and those cells' mean density is 5.185 g/cm³.", "These cells' mean spectrum absorbs at the index's wavelength (α is about 40,000 cm⁻¹), so that figure is the real part."]}, "run_times": ["melt and quench on a learned NEP in LAMMPS, and an anneal on PET-MAD-S 1.6, 6 runs (96 to 104 atoms): 945 to 1,621 s each on 4 vCPUs (AMD EPYC).", "r²SCAN+rVV10 relaxation in VASP, 6 runs (96 to 104 atoms): 934 to 2,341 s each on 16 vCPUs (AMD EPYC, Intel Xeon).", "r²SCAN response to a field in VASP, with no result, 2 runs: 112 to 142 s each on 16 vCPUs (AMD EPYC, Intel Xeon).", "r²SCAN+rVV10 elastic constants in VASP, 5 runs (96 to 104 atoms): 897 to 1,914 s each on 16 vCPUs (AMD EPYC, Intel Xeon).", "HSE06 levels in VASP, 4 runs (96 to 104 atoms): 181 to 310 s each on 16 vCPUs (AMD EPYC).", "r²SCAN optical spectrum in VASP, 4 runs (96 to 104 atoms): 344 to 1,093 s each on 16 vCPUs (AMD EPYC, Intel Xeon).", "r²SCAN response to a field in VASP, 2 runs (96 to 104 atoms): 5,942 to 6,914 s each on 16 vCPUs (AMD EPYC, Intel Xeon).", "r²SCAN+rVV10 elastic constants in VASP, with no result: 1,564 s on 16 vCPUs (AMD EPYC)."]}